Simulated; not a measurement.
{"formula": "Cs4Pu3Si4O17", "space_group": "P1", "property": "magnetic ground state among collinear orders", "method": {"name": "r²SCAN+U (U = 1 eV on Pu)", "program": "dft", "known_error": "Our tests don't give its error for the magnetic order of a compound of Np or Pu, and it can choose the wrong order, or give one to a crystal that really has none."}, "notes": ["The moments are spins alone, and a site's is that within a sphere whose radius is about 0.4 of its atom's shortest bond.", "A label such as Pu2 counts that element's sites, in the structure's order.", "The values with spin–orbit coupling rest on a further run, with no atom moved and the spins started along c. All the others leave it out. A small change in an actinide's spin doesn't show that the coupling matters little.", "The moments on plutonium are the spins alone, without the orbital moment, which opposes the spin and is usually as large or larger. The real moments on plutonium, and their order, may be quite different, or they may vanish.", "With spin–orbit coupling a gap in r²SCAN+U is usually too narrow, so it needn't be nearer the real one than the gap without.", "With a U, an order of the f orbitals can distort a crystal far more than it really does."], "caution": "Some of these results are doubtful; see the notes after them.", "structure": {"cell": {"a": 6.929, "b": 6.931, "c": 11.819, "alpha": 75.04, "beta": 75.11, "gamma": 65.78}, "sites": [["Cs", "1a", 0, 0, 0], ["Cs", "1a", 0.0303, 0.0261, 0.4021], ["Cs", "1a", 0.6693, 0.6653, 0.4359], ["Cs", "1a", 0.7034, 0.6995, 0.839], ["Pu", "1a", 0.3001, 0.299, 0.6064], ["Pu", "1a", 0.3513, 0.3492, 0.9199], ["Pu", "1a", 0.4005, 0.3993, 0.2296], ["Si", "1a", 0.2191, 0.8025, 0.6869], ["Si", "1a", 0.4832, 0.8948, 0.1527], ["Si", "1a", 0.8043, 0.2164, 0.687], ["Si", "1a", 0.8968, 0.4805, 0.1525], ["O", "1a", 0.0253, 0.4285, 0.0213], ["O", "1a", 0.0582, 0.4536, 0.2386], ["O", "1a", 0.2424, 0.641, 0.6023], ["O", "1a", 0.2587, 0.2599, 0.8011], ["O", "1a", 0.2752, 0.6749, 0.8182], ["O", "1a", 0.3389, 0.7486, 0.2148], ["O", "1a", 0.3534, 0.3621, 0.4053], ["O", "1a", 0.3617, 0.9497, 0.6224], ["O", "1a", 0.4304, 0.0236, 0.0213], ["O", "1a", 0.4487, 0.4412, 0.0474], ["O", "1a", 0.4578, 0.056, 0.2385], ["O", "1a", 0.6427, 0.2394, 0.6022], ["O", "1a", 0.6773, 0.2717, 0.8182], ["O", "1a", 0.7373, 0.7348, 0.1335], ["O", "1a", 0.7498, 0.3368, 0.215], ["O", "1a", 0.9511, 0.3595, 0.6225], ["O", "1a", 0.9652, 0.9626, 0.7082]], "relaxed_in": "r²SCAN+U (U = 1 eV on Pu)", "starting_structure": "a guess, made by putting other elements into another crystal's structure, and relaxing or resizing it with learned potentials"}, "values": {"magnetic_order": "ferromagnetic", "kind_of_order_is_decided_in_this_method": false, "net_moment_μB_per_formula_unit": 10.0, "magnetisation_T": 0.24, "site_moments_μB": {"Pu2": 2.69, "Pu1": 3.49, "Pu3": 2.73, "O7": -0.13, "O4": -0.09, "O10": -0.13}, "with_spin_orbit": {"sizes_of_spin_moments_μB": {"Pu": {"from": 2.53, "to": 3.33}}, "net_spin_moment_μB_per_formula_unit": 9.56}, "without_it_on_the_same_k_points": {"sizes_of_spin_moments_μB": {"Pu": {"from": 2.69, "to": 3.49}}, "net_spin_moment_μB_per_formula_unit": 10.0}, "list_of_orders_from_another_structure_or_filling": [{"order": "parallel spins", "energy_meV_per_magnetic_atom": 0}, {"order": "spins opposed in none of the Pu–Pu pairs at 3.90 Å, none at 4.22 Å and half at 6.59 Å", "energy_meV_per_magnetic_atom": 0.7}, {"order": "spins opposed in none of the Pu–Pu pairs at 3.90 Å, none at 4.22 Å and all at 6.59 Å", "energy_meV_per_magnetic_atom": 1.7}, {"order": "spins opposed in half of the Pu–Pu pairs at 3.90 Å, none at 4.22 Å and half at 6.59 Å", "energy_meV_per_magnetic_atom": 5.4}, {"order": "spins opposed in none of the Pu–Pu pairs at 3.90 Å, all at 4.22 Å and none at 6.59 Å", "energy_meV_per_magnetic_atom": 76}]}, "ground_state": {"method": "r²SCAN+U", "program": "dft", "energy_above_hull_meV_per_atom": 16}, "notes_on_the_results": {"notes": ["Opposed spins lay about as low or lower in the rougher runs, and that order may not have been relaxed in the structure by which parallel spins then gained, so the kind of order isn't decided.", "By their coarse meshes of k-points, the list's energies can be several meV off.", "The runs in the list of orders had another structure, spin state or filling of the orbitals than the ground state, so their energies don't measure the coupling of its spins.", "The crystal's structure is within 0.1 Å of space group Cm.", "The crystal's relaxation began in space group C2/m with 28 atoms in the primitive cell, and didn't keep that symmetry.", "The pairs that O bridges at over 140° are Pu–O–Pu at 4.24 Å (176°).", "This is the lowest state found from 18 collinear starts. The list's distances and energies, per Pu, are from rougher runs with fewer k-points, on the structure to which parallel spins first relaxed. With the two compared states relaxed and with the full k-points, the best other state (spins opposed in half of the pairs at 3.90 Å, all at 4.22 Å and half at 6.59 Å) lies 7.0 meV per Pu higher. The list leaves out further states, from +11.2 up.", "Parallel spins gain 45 meV per Pu by a distortion that changes the crystal's symmetry, to which an opposed order led. Much of that gain may come from another filling of the f orbitals, and not from the atoms' moves.", "Another order, which lay 0.7 meV per Pu above parallel spins in the rougher runs, has no final run on this state's structure. So their lead may be smaller.", "The electrons with a U may settle in several states, and this is the lowest that a search found in this cell. The orbitals with a U have less symmetry than the starting structure, and the atoms were free to follow. A run that starts from free atoms' orbitals, with high parallel spins, ends instead in another insulating state. That lies 15 meV per atom above the lowest state that a search of the orbitals finds, with both on a starting guess that a learned potential had relaxed and DFT hadn't."]}}